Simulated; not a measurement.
{"formula": "RbVF4·2H2O", "space_group": "C2/c", "property": "refractive index and optical absorption", "method": {"name": "r²SCAN+U by independent particles, moved to HSE06's gap, without excitons, local fields, phonons or spin–orbit coupling", "program": "dft", "known_error": "We have no test on magnets, and in our tests on 54 other crystals with direct gaps over 1.2 eV, it missed the refractive index measured below the gap by 3% on average."}, "notes": ["In a magnet one shift for all transitions is crude, and those within an ion's own shell, which colour many such crystals, are missing.", "The onsets share the error of HSE06's gap. In our tests on seven magnetic oxides of Ti or V, HSE06's gap was 0.9 to 2.2 eV wider than the measured one.", "Coordinates of k are in the reciprocal axes of the conventional cell.", "The remaining notes are on the crystal's structure and ground state.", "In our tests on five chlorides and bromides, the gap in r²SCAN with a U was up to 1.5 eV too narrow. We have tested no fluoride, whose gap may be several eV too narrow.", "r²SCAN+U can choose the wrong magnetic order, or give one to a crystal that really has none."], "caution": "Some of these results are doubtful; see the notes after them.", "structure": {"cell": {"a": 11.961, "b": 6.289, "c": 9.123, "beta": 124.83}, "sites": [["Rb", "4e", 0, 0.2208, 0.25], ["V", "4c", 0.25, 0.25, 0], ["O", "8f", 0.1291, 0.3667, 0.7402], ["H", "8f", 0.0483, 0.2819, 0.6523], ["H", "8f", 0.177, 0.4063, 0.6846], ["F", "8f", 0.0905, 0.1613, 0.9846], ["F", "8f", 0.2388, 0.4733, 0.5787]], "relaxed_in": "r²SCAN+U (U = 1 eV on V)", "starting_structure": "a calculated one from the Materials Project"}, "values": {"refractive_index_at_long_wavelengths": 1.46, "electronic_permittivity": 2.13, "refractive_index_at_589_nm": 1.47, "refractive_index_at_589_nm_by_polarisation": {"perpendicular to the ab plane": 1.45, "along b": 1.47, "along a": 1.49}, "birefringence_at_long_wavelengths": 0.04, "birefringence_at_589_nm": 0.042, "abbe_number": 75, "onset_of_direct_absorption_at_1_per_μm_eV": 6.94, "onset_above_band_gap_eV": 3.2, "onset_of_direct_absorption_at_10_per_μm_eV": 7.47, "direct_absorption_at_589_nm_per_μm": 0, "efficiency_of_an_ideal_solar_cell_0.5_μm_thick_by_direct_absorption_percent": 0.1}, "ground_state": {"method": "r²SCAN+U", "program": "dft", "energy_above_hull_meV_per_atom": 0, "magnetic_order": "ferromagnetic", "kind_of_order_is_decided_in_this_method": false}, "notes_on_the_results": {"notes": ["Every transition is moved up by 1.75 eV, which makes the least direct gap 3.73 eV, as in HSE06. That is also its band gap.", "The transition across r²SCAN+U's least direct gap, at the zone-boundary point k = (0.5, 0.5, −0.5), is forbidden or nearly so: its Kane energy 2|p|²/m is under 0.01 eV. No transition at that point up to 3.0 eV higher has a mean Kane energy of 1 eV.", "Direct absorption that is under 1 per μm, but can still matter in a thick piece, begins at the least direct gap of 3.73 eV.", "Some polarisation reaches 1 per μm at 3.90 eV, but from 3.94 to 5.69 eV none does, and only at 6.96 eV do they all. The first polarisation lies at 10° from c and the last at 21° from a, 24° apart. In between, the strongest absorption falls back to 0.00 per μm, at 4.22 eV.", "Up to 11 eV, the mean ε₂, smoothed by 0.1 eV, has peaks of 1.1 at 7.6 eV, 0.96 at 8.9 eV, 1.8 at 9.6 eV and 2.1 at 10.3 eV.", "A weaker band lies below the main absorption, and the onset at 1 per μm may be either's.", "The remaining notes are on the crystal's structure and ground state.", "The magnetic order is undecided, since the lowest states are too close to rank with confidence."]}, "run_times": {"this_property": ["HSE06 single point with band energies (24 atoms, 30 k-points, bands at 5 k-points, spin-polarised): 68 s on 16 vCPUs (AMD EPYC).", "r²SCAN+U single point with independent-particle optics, 2 runs (24 atoms, 144 k-points, spin-polarised): 48 s (1 k-point for the optics, 43 empty bands) and 10 min (75 empty bands, k·p interpolation between the k-points) on 16 vCPUs (AMD EPYC).", "Together these used 3.2 vCPU-hours."]}}